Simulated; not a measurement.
{"material": "Pd₂Al with Au on 5 of 16 Pd sites", "family": "alloyed compounds of solder joints and wire bonds", "design": {"compound": "Pd2Al", "pad_additive": "Au", "pad_percent": 30, "solder_additive": "none", "solder_percent": 10}, "formula": "Pd11Au5Al8", "started_from": "a structure of the plain compound from a list of calculated crystals, which a learned potential may have relaxed", "space_group_of_that_start": "Pnma", "method": "r²SCAN, at 0 K, with the cell and atoms relaxed and without spin–orbit coupling", "check_against_measurements": {"summary": "For plain compounds the change of volume passed its check against diffraction, where differences between two missed by 1.6 percentage points (root mean square, 106 crystals), or 2.1 for those of Fe and Co (19). So did an additive's effect on it in alloys without Fe or Co, missing by 0.8 in 10 series. The heat was compared with calorimetry on 52 crystals, and on 11 additions, whose effects it missed by 3.7 kJ for each mole of atoms, against a bar of 2.5, and the energy above rivals is unchecked.", "properties": {"change of volume": {"bar": "missed, with an error in an additive's effect of 1.01 percentage points in alloys with Fe or Co, the only ones that missed, against a bar of 1 and 1.7 for predicting no change", "least_change_taken_as_resolved": "2.2 percentage points"}, "heat of reaction": {"bar": "missed, with an error in a change of 11 kJ for each mole of atoms, against a bar of 8 and 27 for predicting no change", "least_change_taken_as_resolved": "11.1 kJ/mol of atoms"}}}, "warnings": "The compound is in the lowest of the ordered structures that were tried, which isn't always the one that is known, and it may form only when hot or under pressure. Most measured compounds of Cu, Ni, Fe and Co give out more heat than is calculated, so a positive heat needn't mean that one doesn't form. The rivals are the elements and a list of binary compounds, calculated in the same way, with no solid solutions or ternary compounds. Phonons aren't tested.", "volume_change_on_forming_from_the_solid_elements_percent": -5.53, "heat_of_formation_kJ_per_mole_of_atoms": -69.18, "energy_above_its_rivals_kJ_per_mole_of_atoms": -1.33, "rivals_lowest_mixture_by_shares_of_the_atoms": {"Au": 0.208, "Pd2Al": 0.375, "PdAl": 0.417}, "largest_move_of_an_atom_on_relaxing_angstrom": 0.17, "largest_strain_of_the_cells_shape_percent": 0.2, "passes_the_test_of_stability": true, "test_of_stability": "On relaxing, no atom moves by over 0.6 Å and the cell's shape strains by at most 12%. The crystal also lies at most 5 kJ for each mole of atoms above its rivals, or, if the compound without additives already lies above its own rivals, at most 5 kJ more than that.", "volume_cubic_angstrom_per_atom": 14.924, "density_g_per_cm3": 10.994, "structure_before_relaxing": {"cell_angstrom": [[5.4978, -4.1263, 0.0], [5.4978, 4.1263, 0.0], [-5.4978, 0.0, 7.9102]], "symbols": ["Al", "Al", "Al", "Al", "Au", "Au", "Pd", "Pd", "Au", "Pd", "Pd", "Pd", "Al", "Al", "Al", "Al", "Au", "Au", "Pd", "Pd", "Pd", "Pd", "Pd", "Pd"], "fractional_positions": [[0.17099, 0.17099, 0.3923], [0.82901, 0.32901, 0.6077], [0.77869, 0.77869, 0.1077], [0.22131, 0.72131, 0.8923], [0.04013, 0.04013, 0.78999], [0.95987, 0.45987, 0.21001], [0.25015, 0.25015, 0.71001], [0.74986, 0.24985, 0.28999], [0.92549, 0.92549, 0.43451], [0.07451, 0.57451, 0.56549], [0.99098, 0.99098, 0.06549], [0.00902, 0.50902, 0.93451], [0.67099, 0.67099, 0.3923], [0.32901, 0.82901, 0.6077], [0.27869, 0.27869, 0.1077], [0.72131, 0.22131, 0.8923], [0.54013, 0.54013, 0.78999], [0.45987, 0.95987, 0.21001], [0.75015, 0.75014, 0.71001], [0.24986, 0.74985, 0.28999], [0.42549, 0.42549, 0.43451], [0.57451, 0.07451, 0.56549], [0.49098, 0.49098, 0.06549], [0.50902, 0.00902, 0.93451]]}, "structure_after_relaxing": {"cell_angstrom": [[5.4948, -4.124, -0.0088], [5.4948, 4.124, -0.0088], [-5.5074, -0.0, 7.9119]], "symbols": ["Al", "Al", "Al", "Al", "Au", "Au", "Pd", "Pd", "Au", "Pd", "Pd", "Pd", "Al", "Al", "Al", "Al", "Au", "Au", "Pd", "Pd", "Pd", "Pd", "Pd", "Pd"], "fractional_positions": [[0.17278, 0.17278, 0.3923], [0.83335, 0.34158, 0.60964], [0.78659, 0.78659, 0.10704], [0.20551, 0.70515, 0.88401], [0.04724, 0.04724, 0.79766], [0.95597, 0.45027, 0.20379], [0.24996, 0.24996, 0.70361], [0.75351, 0.24592, 0.29581], [0.92149, 0.92149, 0.43706], [0.07496, 0.57661, 0.56288], [0.98936, 0.98936, 0.06438], [0.0094, 0.50689, 0.93616], [0.65786, 0.65786, 0.39441], [0.34158, 0.83335, 0.60964], [0.29754, 0.29754, 0.11778], [0.70515, 0.20551, 0.88401], [0.54344, 0.54344, 0.79067], [0.45027, 0.95597, 0.20379], [0.75405, 0.75405, 0.70904], [0.24592, 0.75351, 0.29581], [0.42729, 0.42729, 0.43765], [0.57661, 0.07496, 0.56288], [0.49328, 0.49328, 0.06384], [0.50689, 0.0094, 0.93616]]}, "additives_sites": "One ordered arrangement, the lowest that the learned potential PET-MAD found on relaxing candidates. It also gave the starting volume.", "unused_percentage": "Where the design's additive is \"none\", nothing is added, and the percentage beside it has no effect.", "run_times": ["search of arrangements with the learned potential PET-MAD (24 atoms): 67 s on 16 vCPUs (AMD EPYC).", "r²SCAN relaxation of the cell, 2 runs (24 atoms): 166 to 288 s each on 16 vCPUs (AMD EPYC).", "r²SCAN bands in the DFT code (24 atoms): 146 s on 16 vCPUs (Intel Xeon)."]}